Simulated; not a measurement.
{"formula": "Pb5Cu(SeO3)4Cl4", "space_group": "C2/c", "property": "magnetic ground state among collinear orders", "method": {"name": "r²SCAN+U (U = 3 eV on Cu)", "program": "dft", "known_error": "It can choose the wrong order, or give one to a crystal that really has none, and on three antiferromagnets of divalent Cu in our tests, r²SCAN with a U made the strongest coupling 1.3 to 1.9 times the measured one. Its competing phases and elements may have used any of our builds. Put on one zero, their energies agreed within 0.13 meV per atom in nine of ten, but about one magnetic run in fifty ended in another state."}, "notes": ["The moments are spins alone, and a site's is that within a sphere whose radius is about 0.4 of its atom's shortest bond.", "A label such as O1 counts that element's sites, in the structure's order.", "The values with spin–orbit coupling rest on a further run, with no atom moved and the spins started along c. All the others leave it out.", "In our tests on ten oxides and oxychlorides of divalent Cu, the gap in r²SCAN with a U missed measured ones by 0.4 eV on average, and was from 1.0 too narrow to 0.4 too wide.", "Where Cu is beyond divalent, the gap and the moments can be false: r²SCAN with a U gave both to LaCuO₃, whose films are paramagnetic metals (Wang et al., arXiv:2504.07369, 2025)."], "caution": "Some of these results are doubtful; see the notes after them.", "values": {"magnetic_order": "antiferromagnetic", "kind_of_order_is_decided_in_this_method": true, "net_moment_μB_per_formula_unit": 0.0, "site_moments_μB": {"Cu": [0.73, -0.73], "O1": [0.05, -0.05], "O2": [0.05, -0.05]}, "with_spin_orbit": {"sizes_of_spin_moments_μB": {"Cu": 0.72}}, "without_it_on_the_same_k_points": {"sizes_of_spin_moments_μB": {"Cu": 0.73}}, "list_of_orders": [{"order": "the ground state's order (spins opposed in all of the Cu–Cu pairs at 5.45 Å, none at 7.09 Å and half at 12.75 Å)", "energy_meV_per_magnetic_atom": -8.8}, {"order": "spins opposed in all of the Cu–Cu pairs at 5.45 Å, all at 7.09 Å and half at 12.75 Å", "energy_meV_per_magnetic_atom": -8.8}, {"order": "parallel spins", "energy_meV_per_magnetic_atom": 0}, {"order": "spins opposed in none of the Cu–Cu pairs at 5.45 Å, none at 7.09 Å and all at 12.75 Å", "energy_meV_per_magnetic_atom": 0.0}]}, "structure": {"cell": {"a": 24.915, "b": 5.452, "c": 14.184, "beta": 102.11}, "sites": [["Pb", "4e", 0, 0.0643, 0.25], ["Pb", "8f", 0.1082, 0.4327, 0.6772], ["Pb", "8f", 0.2311, 0.016, 0.1309], ["Cu", "4a", 0, 0, 0], ["Se", "8f", 0.0444, 0.4873, 0.917], ["Se", "8f", 0.1654, 0.0093, 0.3256], ["Cl", "8f", 0.1096, 0.021, 0.5384], ["Cl", "8f", 0.2065, 0.4972, 0.0383], ["O", "8f", -0.0003, 0.2402, 0.8913], ["O", "8f", 0.0056, 0.2871, 0.0888], ["O", "8f", 0.0618, 0.4569, 0.3108], ["O", "8f", 0.1006, 0.0497, 0.7647], ["O", "8f", 0.1857, 0.2528, 0.2658], ["O", "8f", 0.1959, 0.2233, 0.7712]], "relaxed_in": "r²SCAN+U (U = 3 eV on Cu)", "starting_structure": "a measured one from the Crystallography Open Database"}, "ground_state": {"method": "r²SCAN+U", "program": "dft", "energy_above_hull_meV_per_atom": 0}, "notes_on_the_results": {"notes": ["By their coarse meshes of k-points, the list's energies can be several meV off.", "Spins are opposed in all of the Cu–Cu pairs at 5.45 Å and in none at 7.09 Å. The spins form alternating (110) layers, 5.3 Å apart.", "This is the lowest state found from nine collinear starts. The list's distances and energies, per Cu, are from rougher runs with fewer k-points, on the structure relaxed from parallel spins. With the two compared states relaxed and with the full k-points, this state lies 8.9 meV per Cu below parallel spins. The list leaves out further states, from 0.0 up.", "The electrons with a U may settle in several states, and this is the lowest that a search found in this cell."]}}